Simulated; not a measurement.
{"formula": "SrNb2O6", "space_group": "P2_1/c", "property": "lattice thermal conductivity", "of": {"temperature_K": 600}, "method": {"name": "the phonons' Boltzmann equation with three-phonon, four-phonon and isotope scattering, and wave-like tunnelling between branches, on forces from r²SCAN", "program": "The DFT code, phono3py 4.13 and FourPhonon 1.3, with our own scripts for the force constants", "known_error": "In our test of r²SCAN near 300 K on 7 crystals with such strongly damped phonons, it was typically a factor of 1.4 from the measured value, and mostly too low."}, "notes": ["The conductivity is a mean over directions, for the perfect lattice as it is at 0 K, whether or not that survives to this temperature.", "The force constants were fitted to the forces in 70 randomly displaced supercells, with Born charges found by perturbation theory with r²SCAN.", "The strongest bonds set the cubic forces' share, which says little of a loosely held atom.", "The carriers' medians are weighted by the heat that each mode carries, and that of the free path needn't be the product of the other two. These medians follow whichever modes still carry the heat, so more scattering can raise them.", "Branches are counted from the lowest at each wavevector.", "The phonons' mesh has 105 wavevectors, and a listed mode's share of the heat is that of all its equivalent wavevectors together. The modes nearest Γ also stand for the longer waves that the mesh misses, so their shares, and those of the lowest frequencies, depend on the mesh.", "Tunnelling between branches is in the conductivity, and is left out of the shares of the heat and of the medians.", "The grains' walls are taken to scatter every phonon. The values by axis within one grain have the bulk crystal's tunnelling.", "An element's sites are numbered in the order in which the structure lists them.", "Wavevectors q are in the reciprocal axes of the conventional cell.", "The remaining notes are on the crystal's structure and ground state.", "In a wide-gap oxide of Ti, V, Nb, Ta, Mo or W, the gap in r²SCAN is typically 0 to 15% below the measured edge of absorption, by our tests."], "caution": "Some of these results are doubtful; see the notes after them.", "structure": {"cell": {"a": 7.717, "b": 5.601, "c": 11.046, "beta": 90.32}, "sites": [["Sr", "4e", 0.2499, 0.0352, 0.0391], ["Nb", "4e", 0.0122, 0.5258, 0.144], ["Nb", "4e", 0.4765, 0.0336, 0.3573], ["O", "4e", 0.0336, 0.7187, 0.9743], ["O", "4e", 0.0483, 0.6373, 0.712], ["O", "4e", 0.2486, 0.1408, 0.3711], ["O", "4e", 0.2508, 0.0328, 0.6462], ["O", "4e", 0.4491, 0.6421, 0.7129], ["O", "4e", 0.4668, 0.7195, 0.9743]], "relaxed_in": "r²SCAN", "starting_structure": "a measured one from the Crystallography Open Database"}, "values": {"conductivity_W_per_m_K": 2.4, "conductivity_by_axis_W_per_m_K": {"a": 3.0, "b": 2.1, "c": 2.2}, "isotopically_pure_conductivity_W_per_m_K": 2.4, "conductivity_in_100_nm_grains_W_per_m_K": 2.2, "conductivity_by_axis_within_one_100_nm_grain_W_per_m_K": {"a": 2.8, "b": 1.9, "c": 1.9}, "frequency_below_which_heat_is_carried_in_100_nm_grains_cm-1": {"50%": 76, "90%": 282}, "percent_of_heat_by_the_lowest_three_branches_in_100_nm_grains": 54, "lattice_thermal_diffusivity_mm2_per_s": 0.85, "isochoric_heat_capacity_MJ_per_m3_K": 2.89, "heat_carriers": {"median_free_path_nm": 9.6, "median_speed_km_per_s": 3.0, "median_lifetime_ps": 3.0, "percent_of_heat_capacity_that_carries_half_the_heat": 0.84}, "frequency_below_which_heat_is_carried_cm-1": {"50%": 68, "90%": 245}, "percent_of_heat_by_frequency_cm-1": {"0 to 50": 33, "50 to 100": 36, "100 to 150": 12, "150 to 200": 7, "200 to 250": 2, "250 to 300": 2, "300 to 350": 1, "350 to 400": 1, "400 to 450": 1, "450 to 500": 1, "over 500": 5}, "percent_of_heat_by_branch": {"1": 26, "2": 22, "3": 13, "4": 4, "5": 2, "6": 1, "7 to 108": 32}, "modes_that_carry_the_most_heat": [{"branch": 1, "at": "q = (0, 0, 1/3)", "equivalent_wavevectors": 2, "frequency_cm-1": 35, "speed_km_per_s": 3.4, "lifetime_ps": 18, "percent_of_heat": 4.5}, {"branch": 1, "at": "q = (1/5, 0, 0)", "equivalent_wavevectors": 2, "frequency_cm-1": 30, "speed_km_per_s": 3.3, "lifetime_ps": 22, "percent_of_heat": 4.4}, {"branch": 3, "at": "q = (0, 1/7, 0)", "equivalent_wavevectors": 2, "frequency_cm-1": 52, "speed_km_per_s": 5.8, "lifetime_ps": 6.4, "percent_of_heat": 3.6}, {"branch": 2, "at": "q = (0, 1/7, 1/3)", "equivalent_wavevectors": 4, "frequency_cm-1": 46, "speed_km_per_s": 3.3, "lifetime_ps": 7.8, "percent_of_heat": 3.0}, {"branch": 2, "at": "q = (0, 1/7, 0)", "equivalent_wavevectors": 2, "frequency_cm-1": 33, "speed_km_per_s": 3.8, "lifetime_ps": 10, "percent_of_heat": 2.6}, {"branch": 1, "at": "q = (0, 1/7, 0)", "equivalent_wavevectors": 2, "frequency_cm-1": 30, "speed_km_per_s": 3.4, "lifetime_ps": 12, "percent_of_heat": 2.5}, {"branch": 2, "at": "q = (1/5, 0, 0)", "equivalent_wavevectors": 2, "frequency_cm-1": 32, "speed_km_per_s": 3.7, "lifetime_ps": 10, "percent_of_heat": 2.5}, {"branch": 3, "at": "q = (1/5, 1/7, 0)", "equivalent_wavevectors": 4, "frequency_cm-1": 76, "speed_km_per_s": 5.5, "lifetime_ps": 2.6, "percent_of_heat": 2.4}], "heat_capacity_weighted_anharmonic_linewidth_percent_of_frequency": 5.0, "cubic_forces_at_classical_thermal_displacements_percent_of_harmonic": 20, "four_phonon_percent_of_heat_carrying_phonons_scattering": 8, "tunnelling_percent_of_conductivity": 34}, "ground_state": {"method": "r²SCAN", "program": "dft", "energy_above_hull_meV_per_atom": 0, "magnetic_order": "none"}, "notes_on_the_results": {"notes": ["The conductivity would be 6% higher without four-phonon scattering, and unchanged in the relaxation-time approximation.", "Our own correction for the longest sound waves, which phono3py's mesh samples poorly, gives 12% of the conductivity.", "Tunnelling isn't calculated again for the mean values without four-phonon scattering, with one isotope of each element and in grains, but is held at 0.83 W/(m K).", "By the fitted force constants, the lowest optical mode at Γ is 80 cm⁻¹, moving the atoms mostly along a, with 56% of its kinetic energy on Nb (28% on Nb1 and 28% on Nb2), 32% on Sr and 12% on O; and the lowest mode of the waves that double the cell, at q = (0, 0, 1/2), is 51 cm⁻¹, moving the atoms mostly along a, with 53% of its kinetic energy on Nb (27% on Nb1 and 27% on Nb2), 25% on Sr and 22% on O.", "At 600 K its phonons are strongly damped. Heat then also shifts their frequencies, which is left out, and can change the value by a third or more.", "A separate calculation of its harmonic spectrum, by frozen waves, found no imaginary mode at its own wavevectors."]}, "run_times": {"this_property": ["Drawing of randomly displaced supercells: 3 s on 4 vCPUs (AMD EPYC).", "r²SCAN single point, 74 runs: from 10 s (108 atoms, 2 k-points) to 78 s (180 atoms, 6 k-points) on 16 vCPUs, summing to 30 min.", "r²SCAN DFPT permittivity and Born charges with their ground state (36 atoms, 24 k-points, further k-points of its own for the field's response): 39 s on 16 vCPUs (AMD EPYC).", "phono3py and FourPhonon, phonon Boltzmann transport with three-phonon scattering and randomly sampled four-phonon processes, after a fit of force constants to given forces (36 atoms, 105 three-phonon q-points): 10 min on 16 vCPUs (AMD EPYC).", "Together these used 11 vCPU-hours."]}}